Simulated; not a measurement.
{"material": "amorphous Al₀.₇Zr₀.₃O₁.₄₁N₀.₁₆ on GaN", "family": "amorphous insulators on GaN and silicon carbide", "design": {"channel": "GaN", "host": "Al", "guest": "Zr", "share": 0.3, "nitrogen": 0.1}, "what": "one cell of amorphous Al₀.₇Zr₀.₃O₁.₄₁N₀.₁₆", "formula": "Al31Zr13N7O62", "method": "Quenched from the melt with the learned potential PET-MAD, which also gave the vibrations, and relaxed with its cell in r²SCAN (our DFT code). The gap with vibrations is from one snapshot, so its difference from the gap at rest is noisy. A gap is at Γ. It passes over one filled level for every 20 anions, and up to as many empty ones that are spread over fewer than ten atoms. The optical permittivity is from r²SCAN in VASP.", "check_against_measurements": {"summary": "Barriers for holes were compared with 18 photoemission values from three groups, mostly of simple oxides on GaN. A change of insulator within one group's values was 0.63 eV off, against 1.03 eV for predicting no change, but among the metal oxides alone it was hardly better than predicting no change. Barriers for electrons failed the same check (1.6 eV off, no better than no change), and oxynitrides, the interface's own dipole and the other properties are unchecked.", "properties": {"barrier for holes": {"bar": "missed, with an error in a change of 0.63 eV, where 0.5 was allowed and predicting no change gives 1.03", "least_change_taken_as_resolved": "0.65 eV"}}, "failed": {"barrier for electrons": "an error in a change of 1.63 eV, against a bar of 0.50 and 1.60 for predicting no change"}}, "known_limit": "Against 12 measured cases on GaN and SiC, ten of this method's conduction edges were within about 0.8 eV, as often high as low. MgO's was about 3 eV too low, and that of an oxide of Al and Ti 1.5 eV too high. So a change in the barrier for electrons between insulators was no better than predicting none.", "caveats": ["By our own rule, a cell is partly crystallised if its cations' strongest Bragg peak is over half a perfect crystal's. Glassy ones have 0.15 to 0.4 of it, and some lie between.", "The hybrid's gaps of these glasses can miss those of real films by about 2 eV either way. Silica's is 9.9 eV against a measured 8.9 (Afanas'ev and Stesmans, 2000), and MgO's barriers on GaN are 2.3 eV for holes and 0.1 for electrons, against a measured 1.2 and 2.8 (Supardan and colleagues, 2019)."], "quench_ps": 14.4, "partly_crystallised": false, "density_g_cm3": 3.667, "optical_permittivity_zz": 3.436, "gap_ev": {"r2scan": 4.11, "hse06": 5.072, "dielectric_dependent_pbe0": 6.192, "dielectric_dependent_pbe0_with_vibrations": 5.928}, "cations": {"Al": {"anions_around": 4.29, "median_bond_angstrom": 1.804}, "Zr": {"anions_around": 6.692, "median_bond_angstrom": 2.165}}, "largest_force_left_ev_angstrom": 0.034, "structure_from_learned_potential": {"lattice_angstrom": [[11.214, 0.0, 0.0], [0.0, 11.214, 0.0], [0.0, 0.0, 11.214]], "sites_fractional": [["Al", 0.8393, 0.6009, 0.9453], ["O", 0.3387, 0.3671, 0.9908], ["O", 0.9334, 0.5486, 0.7197], ["O", 0.2344, 0.1768, 0.4159], ["O", 0.2917, 0.9373, 0.6419], ["Al", 0.964, 0.0854, 0.6415], ["Al", 0.9239, 0.7265, 0.3438], ["O", 0.5615, 0.5028, 0.0131], ["O", 0.3344, 0.7108, 0.6643], ["O", 0.7496, 0.294, 0.3837], ["O", 0.0925, 0.3236, 0.8341], ["Al", 0.5676, 0.6127, 0.59], ["Zr", 0.9661, 0.8532, 0.8351], ["O", 0.151, 0.4918, 0.2503], ["O", 0.5008, 0.3405, 0.8099], ["O", 0.2799, 0.3573, 0.64], ["Zr", 0.1642, 0.3886, 0.3962], ["Zr", 0.4281, 0.7788, 0.8294], ["O", 0.3863, 0.5994, 0.8941], ["Al", 0.0521, 0.8439, 0.5064], ["O", 0.5571, 0.731, 0.7006], ["O", 0.1801, 0.549, 0.0366], ["Al", 0.8236, 0.0875, 0.8915], ["Al", 0.7533, 0.9768, 0.1462], ["O", 0.7309, 0.5856, 0.8336], ["Zr", 0.2652, 0.5426, 0.6129], ["O", 0.8258, 0.7904, 0.7311], ["O", 0.7805, 0.664, 0.3556], ["O", 0.0175, 0.3116, 0.128], ["O", 0.403, 0.8334, 0.0193], ["O", 0.7581, 0.3576, 0.8142], ["Al", 0.5187, 0.1371, 0.1395], ["Al", 0.8726, 0.6722, 0.6291], ["O", 0.288, 0.1648, 0.7954], ["N", 0.1876, 0.1657, 0.0257], ["N", 0.938, 0.4711, 0.9584], ["Al", 0.3868, 0.1281, 0.4338], ["Al", 0.2283, 0.6266, 0.9075], ["O", 0.0295, 0.9992, 0.5219], ["Zr", 0.4676, 0.5856, 0.3353], ["O", 0.4547, 0.963, 0.805], ["N", 0.6036, 0.7867, 0.9162], ["O", 0.2665, 0.3134, 0.2246], ["Al", 0.0579, 0.2484, 0.9822], ["Al", 0.2107, 0.8098, 0.6886], ["O", 0.9081, 0.2076, 0.9474], ["O", 0.4163, 0.1489, 0.592], ["Al", 0.4222, 0.3138, 0.2622], ["Al", 0.5939, 0.6631, 0.0246], ["Al", 0.8312, 0.3457, 0.9556], ["Zr", 0.4229, 0.8723, 0.1823], ["O", 0.5714, 0.4813, 0.468], ["Al", 0.687, 0.7299, 0.7856], ["N", 0.5867, 0.9893, 0.1371], ["O", 0.9453, 0.7246, 0.503], ["Al", 0.7862, 0.4778, 0.7063], ["Al", 0.7616, 0.252, 0.5378], ["Al", 0.3233, 0.2084, 0.9468], ["O", 0.0191, 0.2684, 0.3879], ["Al", 0.0938, 0.925, 0.2283], ["O", 0.452, 0.5143, 0.6516], ["O", 0.832, 0.1282, 0.583], ["O", 0.0324, 0.8408, 0.3434], ["O", 0.4038, 0.1366, 0.2485], ["O", 0.9355, 0.0316, 0.7895], ["O", 0.2513, 0.9469, 0.2033], ["O", 0.5067, 0.7044, 0.475], ["O", 0.8177, 0.1025, 0.2113], ["O", 0.4162, 0.9723, 0.415], ["N", 0.6704, 0.1217, 0.8565], ["O", 0.8241, 0.3908, 0.5735], ["O", 0.3639, 0.745, 0.3088], ["O", 0.8938, 0.4551, 0.2831], ["O", 0.4495, 0.2795, 0.4125], ["O", 0.7641, 0.3477, 0.0965], ["Al", 0.0856, 0.1303, 0.4435], ["O", 0.64, 0.5197, 0.2574], ["Zr", 0.5811, 0.9858, 0.9405], ["Zr", 0.004, 0.5009, 0.1453], ["Zr", 0.8794, 0.2598, 0.2547], ["O", 0.3312, 0.4991, 0.4396], ["O", 0.4489, 0.1276, 0.9984], ["Zr", 0.3664, 0.8205, 0.4829], ["Zr", 0.754, 0.4861, 0.4236], ["O", 0.7912, 0.9659, 0.9878], ["O", 0.5578, 0.7165, 0.1778], ["O", 0.0729, 0.072, 0.2862], ["O", 0.1148, 0.4929, 0.5235], ["O", 0.9664, 0.6719, 0.1997], ["O", 0.7967, 0.8283, 0.192], ["O", 0.2242, 0.7782, 0.8507], ["Al", 0.9248, 0.7888, 0.0977], ["Al", 0.4498, 0.4508, 0.9106], ["O", 0.1932, 0.7753, 0.5146], ["O", 0.746, 0.6262, 0.0731], ["Zr", 0.4656, 0.3446, 0.5836], ["N", 0.7323, 0.5944, 0.5955], ["Al", 0.0336, 0.4751, 0.8203], ["O", 0.6273, 0.2701, 0.6242], ["Al", 0.1831, 0.2578, 0.7169], ["Al", 0.2687, 0.4469, 0.1263], ["Zr", 0.2196, 0.135, 0.1984], ["Al", 0.6308, 0.4203, 0.1329], ["N", 0.9364, 0.7267, 0.9503], ["O", 0.0546, 0.8253, 0.6829], ["O", 0.4065, 0.4738, 0.2071], ["O", 0.5489, 0.2893, 0.1698], ["Al", 0.3682, 0.056, 0.708], ["O", 0.1667, 0.5509, 0.7823], ["O", 0.0222, 0.9061, 0.0945], ["Al", 0.6341, 0.2599, 0.7848], ["Al", 0.711, 0.6831, 0.2178], ["O", 0.0851, 0.1865, 0.6193]]}, "structure_after_r2scan": {"lattice_angstrom": [[11.433, 0.113, 0.231], [0.113, 11.201, 0.073], [0.231, 0.073, 11.012]], "sites_fractional": [["Al", 0.8425, 0.6051, 0.9455], ["O", 0.3378, 0.37, 0.9943], ["O", 0.9295, 0.5441, 0.7133], ["O", 0.2366, 0.1695, 0.4138], ["O", 0.2876, 0.9381, 0.6448], ["Al", 0.9685, 0.0901, 0.6401], ["Al", 0.9197, 0.7327, 0.3442], ["O", 0.5631, 0.5075, 0.0148], ["O", 0.33, 0.712, 0.6644], ["O", 0.7488, 0.2901, 0.3836], ["O", 0.0951, 0.3261, 0.8301], ["Al", 0.5596, 0.6025, 0.5914], ["Zr", 0.9321, 0.8556, 0.8279], ["O", 0.1434, 0.487, 0.2568], ["O", 0.5037, 0.3388, 0.8216], ["O", 0.281, 0.3526, 0.6282], ["Zr", 0.1643, 0.3843, 0.4055], ["Zr", 0.4231, 0.78, 0.8352], ["O", 0.3822, 0.5996, 0.9007], ["Al", 0.0515, 0.8411, 0.5092], ["O", 0.546, 0.7164, 0.7056], ["O", 0.1753, 0.5493, 0.0412], ["Al", 0.8287, 0.0926, 0.895], ["Al", 0.7575, 0.9789, 0.1414], ["O", 0.7349, 0.5837, 0.8387], ["Zr", 0.2666, 0.5445, 0.6119], ["O", 0.8105, 0.7874, 0.7221], ["O", 0.7803, 0.6637, 0.3573], ["O", 0.0178, 0.3115, 0.1269], ["O", 0.4103, 0.8513, 0.022], ["O", 0.7574, 0.3538, 0.8186], ["Al", 0.5229, 0.1406, 0.1312], ["Al", 0.8641, 0.6656, 0.6251], ["O", 0.2921, 0.1674, 0.7905], ["N", 0.1915, 0.1688, 0.0231], ["N", 0.9383, 0.4726, 0.9574], ["Al", 0.3886, 0.125, 0.425], ["Al", 0.2257, 0.6263, 0.9092], ["O", 0.0361, 0.9989, 0.5228], ["Zr", 0.4654, 0.5879, 0.3325], ["O", 0.4587, 0.9622, 0.797], ["N", 0.603, 0.7862, 0.9135], ["O", 0.267, 0.3137, 0.2268], ["Al", 0.0606, 0.2477, 0.98], ["Al", 0.2058, 0.8118, 0.6976], ["O", 0.9128, 0.2095, 0.9489], ["O", 0.422, 0.1417, 0.5834], ["Al", 0.419, 0.3179, 0.2555], ["Al", 0.5991, 0.6652, 0.0273], ["Al", 0.8349, 0.3477, 0.9572], ["Zr", 0.4261, 0.8825, 0.1911], ["O", 0.5691, 0.4751, 0.4733], ["Al", 0.6773, 0.7184, 0.7782], ["N", 0.5941, 0.9932, 0.1322], ["O", 0.9429, 0.7259, 0.5043], ["Al", 0.7847, 0.4734, 0.7085], ["Al", 0.7605, 0.2484, 0.5395], ["Al", 0.3273, 0.2136, 0.9422], ["O", 0.0233, 0.2701, 0.3893], ["Al", 0.0966, 0.9274, 0.2285], ["O", 0.4434, 0.5058, 0.6562], ["O", 0.8395, 0.1279, 0.5789], ["O", 0.0304, 0.8424, 0.3444], ["O", 0.4063, 0.1349, 0.2436], ["O", 0.9384, 0.0385, 0.7883], ["O", 0.2524, 0.9484, 0.2085], ["O", 0.5026, 0.6995, 0.4762], ["O", 0.8219, 0.1028, 0.204], ["O", 0.4178, 0.9667, 0.4056], ["N", 0.6765, 0.1188, 0.8631], ["O", 0.8185, 0.3871, 0.5728], ["O", 0.3659, 0.747, 0.3087], ["O", 0.8879, 0.4519, 0.2828], ["O", 0.4445, 0.2816, 0.4069], ["O", 0.7651, 0.3471, 0.0998], ["Al", 0.0896, 0.1294, 0.4416], ["O", 0.6365, 0.5192, 0.259], ["Zr", 0.5783, 0.9813, 0.9359], ["Zr", 0.0038, 0.5007, 0.1468], ["Zr", 0.8842, 0.2554, 0.2558], ["O", 0.3295, 0.5096, 0.4371], ["O", 0.4486, 0.128, 0.9942], ["Zr", 0.3628, 0.8184, 0.4861], ["Zr", 0.7491, 0.4833, 0.422], ["O", 0.8098, 0.9583, 0.9816], ["O", 0.5626, 0.7236, 0.1821], ["O", 0.073, 0.0766, 0.2828], ["O", 0.1165, 0.4893, 0.535], ["O", 0.9672, 0.6723, 0.201], ["O", 0.8021, 0.8314, 0.1944], ["O", 0.2314, 0.7789, 0.8587], ["Al", 0.935, 0.7923, 0.097], ["Al", 0.4514, 0.4541, 0.9183], ["O", 0.1922, 0.7753, 0.5152], ["O", 0.7465, 0.6292, 0.0749], ["Zr", 0.4667, 0.3375, 0.5809], ["N", 0.7248, 0.5912, 0.5994], ["Al", 0.0329, 0.4777, 0.8144], ["O", 0.6261, 0.2636, 0.6288], ["Al", 0.1854, 0.2566, 0.7117], ["Al", 0.264, 0.4496, 0.1311], ["Zr", 0.2232, 0.1362, 0.1956], ["Al", 0.633, 0.4216, 0.1331], ["N", 0.9407, 0.7276, 0.9482], ["O", 0.0517, 0.8257, 0.6907], ["O", 0.4006, 0.4785, 0.2049], ["O", 0.5466, 0.2929, 0.1613], ["Al", 0.3689, 0.0528, 0.7043], ["O", 0.1632, 0.5569, 0.7838], ["O", 0.0309, 0.9057, 0.0957], ["Al", 0.635, 0.2582, 0.7921], ["Al", 0.7137, 0.6913, 0.2199], ["O", 0.0878, 0.1886, 0.617]]}, "run_times": ["r²SCAN and HSE06 on the channel's crystal in our DFT code (4 atoms): 11 s on 16 vCPUs (Intel Xeon).", "melt, quench and vibrations of the glass with PET-MAD, 6 runs (113 atoms): 2,261 to 6,283 s each on 4 vCPUs (AMD EPYC).", "r²SCAN relaxation of the glass in our DFT code, 6 runs (113 atoms): 131 to 214 s each on 16 vCPUs (AMD EPYC, Intel Xeon).", "levels of the glass in our DFT code, once with HSE06 and twice with dielectric-dependent PBE0, 6 runs (113 atoms): 205 to 274 s each on 16 vCPUs (Intel Xeon).", "melt and quench of the insulator on the channel with PET-MAD, 10 runs (295 atoms): 807 to 1,757 s each on 16 vCPUs (AMD EPYC, Intel Xeon).", "r²SCAN relaxation of the stack in our DFT code, 10 runs (385 atoms): 275 to 1,203 s each on 16 vCPUs (AMD EPYC, Intel Xeon)."]}